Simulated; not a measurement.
{"series": "Adatoms on one layer of pseudomorphic Pd on W(110)", "what_changes": "the adatom", "about": "These values are gathered from the members' own records, and the series may have further members that aren't given here. A pair of members is compared in the methods that have both. The methods disagree on it if two put it in opposite orders, each by more than any stated margin, and it's otherwise too close to tell if one is within that margin. Signs are counted likewise. A percentage is null where the mean size is within the margin. Agreement between methods doesn't show that they're right.", "quantities": [{"quantity": "barrier for hopping, in the easiest direction, in eV", "methods_and_checks": ["Plane-wave PAW in the DFT code. Sites and paths were searched on a learned potential that was corrected to each member's first method, and were converged in every semilocal one, while any hybrid's values are single points. A barrier for hopping is the highest saddle on the lowest route that was found from the adatom's lowest site to a copy of it, less that site's energy. On flat faces, mostly of metals, r²SCAN+rVV10's barriers have a median error of 26% against 87 measurements, which misses our mark of 20%. No strained, capped, alloyed or partly covered metal was among them."], "members": [{"member": "Cu", "r²SCAN+rVV10": 0.285, "PBEsol": 0.298, "RPBE": 0.209}, {"member": "Mo", "note": "Its own record lists a doubt.", "r²SCAN+rVV10": 0.25, "PBEsol": 0.53, "RPBE": 0.247}, {"member": "Ru", "r²SCAN+rVV10": 0.401, "PBEsol": 0.522, "RPBE": 0.364}, {"member": "Pd", "r²SCAN+rVV10": 0.325, "PBEsol": 0.345, "RPBE": 0.251}, {"member": "W", "r²SCAN+rVV10": 0.72, "PBEsol": 0.981, "RPBE": 0.668}], "agreement": {"margin": 0.02, "all methods": {"on_each_member's_sign": {"agree": 5, "disagree": 0}, "on_each_pair's_order": {"agree": 7, "disagree": 2, "too_close_to_tell": 1}}, "PBEsol against r²SCAN+rVV10": {"on_each_member's_sign": {"agree": 5, "disagree": 0}, "on_each_pair's_order": {"agree": 7, "disagree": 2, "too_close_to_tell": 1}, "mean_difference": 0.139, "mean_absolute_difference_as_percent_of_the_mean_size": 35.1, "mean_absolute_difference_in_changes_between_members_as_percent_of_their_mean_size": 73.4}, "RPBE against r²SCAN+rVV10": {"on_each_member's_sign": {"agree": 5, "disagree": 0}, "on_each_pair's_order": {"agree": 8, "disagree": 1, "too_close_to_tell": 1}, "mean_difference": -0.0484, "mean_absolute_difference_as_percent_of_the_mean_size": 12.2, "mean_absolute_difference_in_changes_between_members_as_percent_of_their_mean_size": 17.3}}}, {"quantity": "adsorption energy, in eV", "methods_and_checks": ["Plane-wave PAW in the DFT code. Sites and paths were searched on a learned potential that was corrected to each member's first method, and were converged in every semilocal one, while any hybrid's values are single points. An adsorption energy is from the clean slab and the free atom, and is negative where the atom binds. Against 26 measured adsorption energies of metal atoms, nearly all on metals, r²SCAN+rVV10's median error is 26% (0.53 eV; always guessing the measured median gives 15%), and it binds too strongly in 21. That misses our mark of 10%."], "members": [{"member": "Cu", "r²SCAN+rVV10": -3.188, "PBEsol": -3.167, "RPBE": -2.308}, {"member": "Mo", "note": "Its own record lists a doubt.", "r²SCAN+rVV10": -2.631, "PBEsol": -3.365, "RPBE": -2.149}, {"member": "Ru", "r²SCAN+rVV10": -3.596, "PBEsol": -4.245, "RPBE": -2.878}, {"member": "Pd", "r²SCAN+rVV10": -3.411, "PBEsol": -3.394, "RPBE": -2.355}, {"member": "W", "r²SCAN+rVV10": -3.929, "PBEsol": -4.85, "RPBE": -3.383}], "agreement": {"margin": 0.02, "all methods": {"on_each_member's_sign": {"agree": 5, "disagree": 0}, "on_each_pair's_order": {"agree": 9, "disagree": 1}}, "PBEsol against r²SCAN+rVV10": {"on_each_member's_sign": {"agree": 5, "disagree": 0}, "on_each_pair's_order": {"agree": 9, "disagree": 1}, "mean_difference": -0.453, "mean_absolute_difference_as_percent_of_the_mean_size": 14.0, "mean_absolute_difference_in_changes_between_members_as_percent_of_their_mean_size": 87.7}, "RPBE against r²SCAN+rVV10": {"on_each_member's_sign": {"agree": 5, "disagree": 0}, "on_each_pair's_order": {"agree": 10, "disagree": 0}, "mean_difference": 0.736, "mean_absolute_difference_as_percent_of_the_mean_size": 22.0, "mean_absolute_difference_in_changes_between_members_as_percent_of_their_mean_size": 49.3}}}]}